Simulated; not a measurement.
{"formula": "HfOSe", "space_group": "P2_13", "property": "Seebeck coefficient against doping and temperature", "of": {"carriers": "electrons"}, "method": {"name": "Boltzmann equation at a constant relaxation time, on r²SCAN's bands with spin–orbit coupling", "program": "The DFT code and BoltzTraP2 26.3.1", "known_error": "In our only tests with gaps over 1 eV in r²SCAN, on three oxides and TiCoSb, whose gaps reach 2.2 eV, it fell short of all 14 measured coefficients, typically by a third."}, "notes": ["BoltzTraP2 interpolated the bands from 72 k-points that symmetry leaves distinct, and misses further points near the edges by about 4 meV.", "Each mass is that of one parabolic band with as many electrons and the same conductivity or Seebeck coefficient.", "While one sign of carrier conducts, the coefficient depends on how the relaxation time changes with energy, and not on its length. The second set of values has scattering in proportion to the density of states, which in doped crystals missed measurements by more, nearly always falling short, and sometimes had the wrong sign.", "Doping only moves the Fermi level in the static crystal's bands, which is crude at 10²¹ per cm³. Phonon drag and polarons are left out, and whether the crystal can be so doped or so heated isn't calculated.", "The remaining notes are on the crystal's structure and ground state.", "The gap in r²SCAN is typically 20 to 30% too narrow, by our tests.", "With spin–orbit coupling a gap in r²SCAN is usually too narrow, so it needn't be nearer the real one than the gap without."], "caution": "Some of these results are doubtful; see the notes after them.", "structure": {"cell": {"a": 5.806}, "sites": [["Hf", "4a", 0.3269, 0.3269, 0.3269], ["O", "4a", 0.9002, 0.9002, 0.9002], ["Se", "4a", 0.5902, 0.5902, 0.5902]], "relaxed_in": "r²SCAN", "starting_structure": "a calculated one from the Alexandria database"}, "values": {"net_doping_per_cm3": [1e+18, 1e+19, 1e+20, 1e+21], "seebeck_coefficient_microvolt_per_K": {"300 K": [-586, -389, -207, -91], "600 K": [-706, -508, -314, -143], "900 K": [-760, -562, -365, -177]}, "seebeck_coefficient_with_scattering_by_density_of_states_microvolt_per_K": {"300 K": [-507, -310, -128, -60], "600 K": [-627, -430, -239, -100], "900 K": [-694, -496, -302, -128]}, "conductivity_over_relaxation_time_1e18_per_ohm_m_s": {"300 K": [0.027, 0.27, 2.4, 18], "600 K": [0.02, 0.2, 2.0, 17], "900 K": [0.017, 0.17, 1.7, 16]}, "fermi_level_above_the_conduction_band_bottom_eV": {"300 K": [-0.11, -0.05, 0.01, 0.12], "600 K": [-0.29, -0.17, -0.05, 0.1], "900 K": [-0.5, -0.32, -0.14, 0.07]}, "conductivity_mass_in_electron_masses": {"300 K": [1.0, 1.1, 1.2, 1.6], "600 K": [1.4, 1.4, 1.4, 1.6], "900 K": [1.6, 1.6, 1.7, 1.8]}, "seebeck_mass_in_electron_masses": {"300 K": [2.0, 2.1, 2.2, 3.2], "600 K": [2.6, 2.6, 2.6, 2.8], "900 K": [2.6, 2.6, 2.6, 2.6]}, "highest_power_factor_over_relaxation_time_1e10_W_per_m_K2_s": {"300 K": 15, "600 K": 36, "900 K": 49}, "doping_at_that_power_factor_per_cm3": {"300 K": 1e+21, "600 K": 9e+20, "900 K": 1e+21}, "seebeck_coefficient_at_that_power_factor_microvolt_per_K": {"300 K": -92, "600 K": -148, "900 K": -177}, "with_a_coefficient_of_at_least_100_microvolt_per_K": {"highest_power_factor_over_relaxation_time_1e10_W_per_m_K2_s": {"300 K": 15}, "doping_at_that_power_factor_per_cm3": {"300 K": 8e+20}, "seebeck_coefficient_at_that_power_factor_microvolt_per_K": {"300 K": -100}}, "gap_of_these_bands_eV": 2.59}, "ground_state": {"method": "r²SCAN", "program": "dft", "energy_above_hull_meV_per_atom": 65, "magnetic_order": "none"}, "notes_on_the_results": {"notes": ["The bands have a gap of 2.59 eV, against a gap of 2.80 eV without spin–orbit coupling.", "Within 0.3 eV of their bottom, the conduction bands have minima at a point near k = (0.38, 0.38, 0.38) (8 valleys, in one spin–orbit branch), at a point near k = (0.44, 0.44, 0.36) (one valley, in one spin–orbit branch, 0.12 eV higher), at a point near k = (0.5, 0.5, 0.35) (one valley, in one spin–orbit branch, 0.14 eV higher) and at R (one valley, in one spin–orbit branch, 0.21 eV higher). Here k is in the reciprocal axes of the conventional cell. Valleys with a barrier of under 15 meV between them count as one. Where the coupling parts the spins, a valley that is named for a point may lie beside it.", "The highest power factor is sought among the dopings of 10¹⁷ to 10²¹ per cm³ that give the coefficient the carriers' own sign, and leave the Fermi level within 0.5 eV of the gap. At 900 K it is still rising at one of those limits. At 300 K its coefficient is under 100 μV/K in size, so the carriers' own conduction of heat would leave a poor thermoelectric."]}, "run_times": {"this_property": ["r²SCAN+SOC single point with band energies, 3 runs (12 atoms, 54 k-points): from 10 s (bands at 22 k-points) to 33 s (bands at 81 k-points) on 16 vCPUs, summing to 55 s.", "BoltzTraP2, band interpolation and Boltzmann transport (12 atoms, 22 bands, 72 irreducible k-points): 14 s on 4 vCPUs (Intel Xeon).", "BoltzTraP2, band interpolation and search for valleys (12 atoms, 22 bands, 72 irreducible k-points): 5 s on 4 vCPUs (Intel Xeon).", "Together these used 16 vCPU-minutes."]}}